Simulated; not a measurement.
{"material": "amorphous SiO₂/largely crystalline HfO₂ with an oxide layer of 50% Dy and 50% Ti", "family": "dipole layers between amorphous silica and largely crystalline hafnia", "design": {"dopant": "Dy", "codopant": "Ti", "share": 50}, "added_cations_1e14_per_cm2": {"Dy": 3.63, "Ti": 3.63}, "method": "Learned potentials made this structure. NEP89 quenched the two films, and PET-MAD relaxed them, and then, with every mass set to 25 u, melted the middle of the stack at 5000 K, held it at 3200 K for 4.5 ps, cooled it to 1400 K in 9 ps and then to 100 K, and relaxed it. r²SCAN in our DFT code at 500 eV (PAW, Γ point, dipole correction) then relaxed it for up to 12 steps, towards 0.12 eV/Å. Atoms tagged 0 stayed where the potentials put them, and those tagged 2 moved as one body. The undoped stacks' and crystalline oxides' values were calculated beforehand in our DFT code, with the same PAW files. A threshold shift is the vacuum step of a blank, which is the same stack with a layer of HfO₂, less this stack's. The learned potential is poor for open 4f shells, so it melted Y in place of Dy, and only the DFT relaxation tells the two apart. There Dy is trivalent, with its 4f electrons held in the core, so their levels are left out of the gap.", "check_against_measurements": "This method missed its check: for six elements, differences between mean shifts were 0.32 V off, where 0.25 was allowed and predicting no change gives 0.44. That supports a large change's direction, and not its size. The other quantities are unchecked. Measured with Dy alone, in other stacks: about −0.25 V from a 1 nm cap, of which an unknown share reached the interface (Van Elshocht et al., Journal of Vacuum Science and Technology B 27, 209, 2009). Measured with Ti alone, in other stacks: about +0.25 V for 1 nm of its oxide (Maeng et al., Applied Physics Letters 96, 082905, 2010).", "limits": "There is no silicon channel, gate metal or fixed charge, and the layer was put at the interface by hand. The potentials have no explicit long-range electrostatics. PET-MAD's energies favour large dipoles more than r²SCAN's do, so it probably exaggerates differences between layers. The slab's free faces can set its gap. The melt's height is fixed by an assumed volume for each oxide, which the added thickness mostly repeats.", "note": "This is one small glass. Its step scatters from glass to glass by 0.6 to 1.2 V, depending on the layer, so only the mean of many is a prediction. A state's shares are as our DFT code divides it among the atoms, and another division would give other shares.", "caution": "Some of these results are doubtful; see the notes after them.", "zero_of_the_shifts": "The blank only adds HfO₂ to HfO₂, which should shift nothing, yet its vacuum step lies 0.26 ± 0.05 V from that of the stack with no layer, for an unknown cause. So the zero of these shifts is unsure by about that much, and those from the blank were mostly more negative than the measured ones. This layer's mean shift is negative from the blank and positive from the stack with no layer, so the calculation doesn't show which way it moves a threshold.", "threshold_shift_of_all_cells_V": {"mean": -0.219, "standard_error": 0.068, "cells": 127, "mean_from_the_stack_with_no_layer": 0.053}, "r2SCAN": {"vacuum_step_hafnia_less_silica_eV": -1.084, "slab_gap_eV": 2.626, "highest_filled_state_shares": {"O": 0.93, "Si": 0.01, "Hf": 0.0, "Dy": 0.06, "Ti": 0.0}, "lowest_empty_state_shares": {"O": 0.19, "Si": 0.0, "Hf": 0.04, "Dy": 0.0, "Ti": 0.76}, "threshold_shift_V": -0.466, "largest_force_left_eV_per_angstrom": 0.109, "dopants": {"Dy": {"effective_coordination_number": 4.86, "oxygen_bond_angstrom": 2.251, "share_of_its_oxygens_on_Si": 0.5, "share_of_its_oxygens_on_Hf": 0.38}, "Ti": {"effective_coordination_number": 4.17, "oxygen_bond_angstrom": 1.858, "share_of_its_oxygens_on_Si": 0.13, "share_of_its_oxygens_on_Hf": 0.67}}, "Si_O_Si_bridges": 42, "oxygens_on_one_Si": 12, "O_O_bonds": 0}, "structure_from_the_learned_potentials": {"cell_angstrom": [10.5, 10.5, 29.0], "elements": "O O Si O O O O O O O Si O O O Si Si O O Si Si O O Si Si O O Si O Si Si O Si Si Si Si Si O Si Si O Si O Si O O O O O Si O O O O O O Si O O O O O O O Si O O Si O O O O O Hf O O Hf O O O O O Hf Hf Hf O Hf O O O O Hf O O O Hf O O Hf Hf O O O O O O O Hf O O O Hf Hf Hf O O O O O O O O Hf O O O Hf Hf Hf O Hf O Hf O O Hf O O O O Hf Hf Hf O O O Dy Ti Ti O Dy Dy Ti O O O Dy O Ti O O O O O O O O", "tags": "0101110100101101000010010111110001110000000001010000111101111101111110002112122122111122222122111122112112122111211221212211211212222112112212211111111111111111111111", "positions_angstrom": [[8.918, 8.432, 8.258], [0.293, 1.857, 14.334], [9.775, 1.052, 7.024], [7.52, 7.266, 10.19], [9.39, 6.598, 12.944], [3.35, 10.034, 12.299], [4.837, 8.443, 7.856], [10.024, 3.959, 13.346], [6.283, 1.078, 8.472], [0.777, 1.049, 6.437], [6.239, 8.038, 12.816], [5.702, 6.305, 5.428], [0.604, 0.353, 10.91], [4.966, 6.696, 9.866], [7.134, 6.383, 6.3], [9.353, 2.634, 14.103], [3.78, 4.45, 5.173], [2.109, 9.531, 5.312], [1.842, 8.138, 6.154], [5.511, 2.351, 7.826], [9.616, 8.413, 10.981], [2.535, 3.349, 7.126], [4.111, 5.93, 5.823], [7.817, 3.821, 10.21], [6.579, 3.515, 7.603], [10.355, 9.1, 13.415], [0.507, 1.454, 9.808], [2.158, 3.548, 12.224], [9.277, 8.205, 12.64], [8.42, 8.556, 9.81], [4.159, 5.885, 7.447], [8.142, 3.76, 7.326], [2.794, 3.078, 8.696], [1.311, 6.404, 19.047], [1.328, 4.019, 10.904], [9.714, 5.186, 12.274], [8.94, 2.442, 6.725], [2.239, 0.499, 6.01], [9.228, 8.556, 6.667], [8.087, 7.658, 5.898], [5.133, 6.892, 8.29], [8.111, 5.044, 6.3], [3.501, 2.99, 5.862], [4.367, 2.756, 8.895], [4.866, 2.257, 6.352], [0.19, 2.92, 10.491], [2.849, 6.98, 5.504], [6.457, 4.712, 10.217], [3.508, 9.333, 8.185], [3.264, 0.193, 7.291], [6.653, 6.576, 7.842], [2.259, 8.384, 7.722], [5.476, 8.289, 14.168], [0.51, 5.355, 11.322], [8.148, 1.752, 13.592], [4.461, 9.934, 11.17], [0.204, 7.961, 6.21], [2.315, 4.293, 9.652], [7.551, 2.232, 10.423], [3.865, 7.433, 18.224], [5.508, 8.766, 11.541], [8.287, 6.037, 16.488], [8.663, 4.085, 8.836], [6.793, 0.855, 9.998], [3.502, 9.569, 9.807], [8.518, 4.518, 11.472], [6.318, 6.262, 10.678], [1.951, 1.759, 9.101], [6.236, 6.471, 12.284], [9.102, 10.183, 6.415], [2.8, 1.732, 5.079], [9.939, 0.973, 8.644], [10.364, 7.95, 23.494], [1.742, 2.727, 19.937], [6.747, 7.442, 18.358], [6.863, 2.702, 23.496], [3.341, 2.938, 15.221], [1.616, 3.996, 23.868], [3.363, 1.227, 22.107], [3.456, 2.216, 18.082], [10.362, 9.202, 21.91], [3.363, 2.701, 23.494], [3.278, 1.042, 16.084], [10.37, 8.864, 19.841], [1.187, 4.963, 15.037], [8.476, 6.318, 18.617], [8.614, 1.557, 23.921], [3.363, 6.478, 22.109], [6.864, 6.477, 22.108], [8.612, 9.246, 23.868], [8.614, 5.365, 22.396], [8.595, 7.807, 20.058], [10.364, 6.48, 22.105], [1.612, 1.555, 23.919], [1.636, 1.083, 18.7], [6.832, 4.958, 18.342], [1.647, 10.256, 20.258], [10.224, 3.585, 19.776], [3.364, 7.951, 23.496], [5.113, 1.555, 23.92], [8.78, 3.203, 15.54], [1.412, 1.101, 16.711], [10.363, 1.228, 22.108], [3.759, 5.867, 15.464], [5.026, 5.118, 20.267], [5.114, 6.805, 23.92], [1.645, 3.353, 14.08], [6.862, 9.201, 21.912], [10.362, 3.952, 21.914], [5.095, 10.313, 20.208], [6.882, 8.893, 19.858], [8.715, 0.86, 18.409], [6.865, 7.95, 23.495], [8.555, 2.45, 20.117], [3.443, 10.26, 18.149], [5.109, 3.996, 23.869], [8.61, 3.997, 23.87], [6.887, 10.214, 18.36], [6.864, 1.228, 22.108], [5.212, 2.515, 19.912], [8.616, 6.805, 23.921], [5.113, 0.115, 22.395], [10.462, 9.963, 18.216], [8.586, 5.087, 20.313], [3.363, 3.951, 21.91], [5.28, 0.985, 18.481], [6.968, 3.592, 19.822], [1.612, 0.115, 22.393], [1.787, 7.75, 19.849], [5.113, 5.365, 22.396], [5.113, 9.245, 23.869], [8.612, 0.116, 22.395], [6.863, 3.95, 21.912], [1.853, 5.676, 17.736], [3.559, 3.664, 19.637], [1.611, 9.246, 23.866], [8.806, 0.435, 16.381], [9.38, 4.422, 18.089], [3.364, 9.2, 21.911], [10.364, 2.701, 23.496], [3.525, 8.887, 19.705], [1.612, 5.366, 22.396], [1.612, 6.805, 23.92], [1.366, 5.213, 20.154], [5.243, 0.842, 16.386], [0.316, 10.079, 15.5], [5.216, 6.433, 18.812], [4.44, 4.318, 16.146], [7.691, 10.0, 10.027], [7.156, 1.496, 15.534], [1.485, 9.009, 11.476], [7.937, 4.38, 16.718], [2.522, 10.329, 14.816], [6.146, 3.894, 15.835], [4.275, 4.71, 17.928], [3.34, 8.409, 14.112], [8.715, 10.28, 20.212], [1.988, 6.249, 16.004], [10.395, 7.069, 18.575], [5.172, 7.75, 20.261], [7.756, 8.631, 12.927], [5.43, 0.7, 10.871], [7.092, 2.242, 17.97], [1.565, 7.927, 15.71], [10.358, 2.032, 18.497], [2.274, 7.498, 12.645]]}, "structure_after_r2SCAN": {"cell_angstrom": [10.5, 10.5, 29.0], "elements": "O O Si O O O O O O O Si O O O Si Si O O Si Si O O Si Si O O Si O Si Si O Si Si Si Si Si O Si Si O Si O Si O O O O O Si O O O O O O Si O O O O O O O Si O O Si O O O O O Hf O O Hf O O O O O Hf Hf Hf O Hf O O O O Hf O O O Hf O O Hf Hf O O O O O O O Hf O O O Hf Hf Hf O O O O O O O O Hf O O O Hf Hf Hf O Hf O Hf O O Hf O O O O Hf Hf Hf O O O Dy Ti Ti O Dy Dy Ti O O O Dy O Ti O O O O O O O O", "tags": "0101110100101101000010010111110001110000000001010000111101111101111110002112122122111122222122111122112112122111211221212211211212222112112212211111111111111111111111", "positions_angstrom": [[8.918, 8.432, 8.258], [0.241, 1.947, 14.58], [9.775, 1.052, 7.024], [7.487, 7.268, 10.176], [9.36, 6.591, 12.952], [3.302, 10.1, 12.246], [4.837, 8.443, 7.856], [9.931, 3.955, 13.475], [6.283, 1.078, 8.472], [0.777, 1.049, 6.437], [6.204, 8.04, 12.81], [5.702, 6.305, 5.428], [0.622, 0.298, 10.885], [4.949, 6.679, 9.863], [7.134, 6.383, 6.3], [9.268, 2.648, 14.297], [3.78, 4.45, 5.173], [2.109, 9.531, 5.312], [1.842, 8.138, 6.154], [5.511, 2.351, 7.826], [9.608, 8.368, 10.951], [2.535, 3.349, 7.126], [4.111, 5.93, 5.823], [7.829, 3.816, 10.217], [6.579, 3.515, 7.603], [10.348, 9.093, 13.351], [0.517, 1.423, 9.809], [2.121, 3.448, 12.293], [9.253, 8.193, 12.608], [8.405, 8.544, 9.802], [4.159, 5.885, 7.447], [8.142, 3.76, 7.326], [2.794, 3.078, 8.696], [1.3, 6.258, 19.122], [1.327, 3.953, 10.961], [9.697, 5.154, 12.342], [8.94, 2.442, 6.725], [2.239, 0.499, 6.01], [9.228, 8.556, 6.667], [8.087, 7.658, 5.898], [5.133, 6.892, 8.29], [8.111, 5.044, 6.3], [3.501, 2.99, 5.862], [4.367, 2.756, 8.895], [4.866, 2.257, 6.352], [0.187, 2.877, 10.512], [2.849, 6.98, 5.504], [6.47, 4.708, 10.231], [3.508, 9.333, 8.185], [3.264, 0.193, 7.291], [6.653, 6.576, 7.842], [2.259, 8.384, 7.722], [5.471, 8.33, 14.17], [0.526, 5.29, 11.428], [8.116, 1.681, 13.82], [4.44, 9.959, 11.151], [0.204, 7.961, 6.21], [2.309, 4.26, 9.702], [7.559, 2.226, 10.427], [3.824, 7.284, 18.527], [5.443, 8.765, 11.55], [8.178, 5.949, 16.77], [8.663, 4.085, 8.836], [6.8, 0.853, 9.995], [3.504, 9.566, 9.795], [8.542, 4.488, 11.485], [6.301, 6.256, 10.683], [1.951, 1.755, 9.09], [6.204, 6.475, 12.282], [9.102, 10.183, 6.415], [2.8, 1.732, 5.079], [9.939, 0.973, 8.644], [10.339, 7.715, 23.734], [1.699, 2.466, 20.208], [6.686, 7.292, 18.631], [6.838, 2.467, 23.736], [3.153, 3.081, 15.462], [1.592, 3.76, 24.108], [3.339, 0.992, 22.346], [3.352, 2.069, 18.264], [10.337, 8.966, 22.15], [3.339, 2.466, 23.734], [3.196, 1.17, 16.214], [10.321, 8.65, 20.099], [1.246, 5.194, 14.872], [8.41, 6.15, 18.904], [8.589, 1.321, 24.16], [3.339, 6.243, 22.348], [6.84, 6.242, 22.348], [8.587, 9.01, 24.108], [8.589, 5.13, 22.635], [8.533, 7.614, 20.343], [10.34, 6.244, 22.344], [1.588, 1.319, 24.158], [1.586, 0.835, 18.934], [6.74, 4.803, 18.614], [1.611, 10.026, 20.518], [10.197, 3.392, 19.958], [3.339, 7.716, 23.735], [5.088, 1.32, 24.16], [8.672, 3.208, 15.708], [1.434, 0.725, 16.941], [10.338, 0.993, 22.347], [3.813, 5.951, 15.708], [4.984, 4.885, 20.52], [5.089, 6.57, 24.16], [1.581, 3.444, 14.153], [6.838, 8.965, 22.151], [10.338, 3.717, 22.154], [5.111, 10.111, 20.458], [6.845, 8.752, 20.087], [8.708, 0.699, 18.63], [6.84, 7.715, 23.735], [8.533, 2.238, 20.288], [3.431, 10.097, 18.523], [5.084, 3.76, 24.108], [8.585, 3.762, 24.11], [6.851, 10.086, 18.559], [6.839, 0.993, 22.348], [5.161, 2.315, 20.072], [8.591, 6.569, 24.16], [5.089, -0.121, 22.635], [10.385, 9.837, 18.555], [8.549, 4.864, 20.553], [3.338, 3.716, 22.15], [5.191, 0.777, 18.68], [6.92, 3.382, 20.036], [1.587, -0.12, 22.633], [1.738, 7.543, 20.044], [5.088, 5.13, 22.636], [5.088, 9.01, 24.108], [8.587, -0.119, 22.635], [6.838, 3.715, 22.152], [1.732, 5.807, 17.649], [3.471, 3.471, 19.861], [1.587, 9.01, 24.106], [8.828, 0.362, 16.56], [9.294, 4.265, 18.311], [3.339, 8.964, 22.151], [10.339, 2.466, 23.736], [3.48, 8.693, 20.0], [1.588, 5.13, 22.636], [1.587, 6.57, 24.16], [1.434, 4.976, 20.138], [5.114, 0.732, 16.552], [0.302, 10.161, 15.404], [5.165, 6.281, 19.128], [4.336, 4.364, 16.396], [7.683, 9.99, 10.023], [7.122, 1.404, 15.808], [1.48, 8.934, 11.445], [7.819, 4.291, 16.963], [2.489, 10.68, 14.722], [6.019, 3.83, 16.109], [4.1, 4.603, 18.194], [3.365, 8.721, 14.112], [8.637, 10.084, 20.46], [2.016, 6.423, 15.956], [10.313, 6.88, 18.844], [5.148, 7.547, 20.57], [7.73, 8.622, 12.862], [5.437, 0.704, 10.869], [7.082, 2.112, 18.117], [1.677, 8.152, 15.703], [10.359, 1.902, 18.636], [2.319, 7.598, 12.782]]}, "notes_on_the_results": {"known_limit": "Where our DFT code holds a lanthanide's 4f shell in the core, it uses pslibrary's PAW files with an added f projector. That projector was set by agreement with VASP, so a repeat in VASP isn't wholly independent. "}, "run_times": ["melt and quench of 2 cells with the learned potential PET-MAD, 64 runs (166 atoms): 2,446 to 5,198 s each on 4 vCPUs (AMD EPYC, Intel Xeon).", "r²SCAN relaxation in our DFT code, 127 runs (166 atoms): 114 to 1,018 s each on 16 vCPUs (AMD EPYC, Intel Xeon).", "HSE06 single point in our DFT code, 4 runs (166 atoms): 541 to 1,932 s each on 16 vCPUs (AMD EPYC, Intel Xeon)."]}